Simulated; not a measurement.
{"formula": "HfMn4Ge6", "space_group": "Fmm2", "property": "electric field gradients and quadrupole couplings", "method": {"name": "r²SCAN", "program": "dft", "known_error": "In our tests on 74 crystals, none a known magnet or with a U, 83 quadrupole couplings lay typically 10% from the measured ones, but small ones can be far off, and in four salts with nearly degenerate d orbitals Fe's Mössbauer splittings were mostly 1.6 to 3 times too large."}, "notes": ["The gradients are for atoms at rest. Vzz is the tensor's principal value of largest size. A coupling is the size of eQVzz/h, for the isotope's tabulated quadrupole moment Q (Stone, IAEA, INDC(NDS)-0833, 2021). A site's number counts its element's sites in the structure's order.", "Spin–orbit coupling is left out, which can move the gradients at and beside Hf. In our tests it moved some heavy elements' by next to nothing, and Bi's in Bi₂Se₃ by over half.", "The gradients are those of the magnetic state, whose order, uneven filling of the orbitals or slight distortion can give a site a gradient or an asymmetry that the structure's symmetry forbids. Where it makes a site's atoms differ, the largest is given. An NQR line leaves out the hyperfine field of that order, which would split it.", "The remaining notes are on the crystal's structure and ground state.", "r²SCAN can give a metal moments that are too large, or that the real one lacks, and can choose the wrong order."], "caution": "Some of these results are doubtful; see the notes after them.", "values": {"sites": {"Hf": {"Vzz_1e21_V_per_m2": 20.3, "asymmetry": 0.56, "isotope": "177Hf", "quadrupole_coupling_size_MHz": 1654, "highest_NQR_line_MHz": 343}, "Mn1": {"Vzz_1e21_V_per_m2": -2.89, "asymmetry": 0.67, "Vzz_axis": "at 18° to its shortest bond (to Ge)", "isotope": "55Mn", "quadrupole_coupling_size_MHz": 23.1, "highest_NQR_line_MHz": 6.46}, "Mn2": {"Vzz_1e21_V_per_m2": 4.4, "asymmetry": 0.96, "Vzz_axis": "at 68° to its shortest bond (to Ge)", "isotope": "55Mn", "quadrupole_coupling_size_MHz": 35.1, "highest_NQR_line_MHz": 9.35}, "Ge1": {"Vzz_1e21_V_per_m2": 17.8, "asymmetry": 0.59, "isotope": "73Ge", "quadrupole_coupling_size_MHz": 84.5, "highest_NQR_line_MHz": 13.7}, "Ge2": {"Vzz_1e21_V_per_m2": -16.8, "asymmetry": 0.48, "isotope": "73Ge", "quadrupole_coupling_size_MHz": 79.4, "highest_NQR_line_MHz": 13.0}, "Ge3": {"Vzz_1e21_V_per_m2": -18.0, "asymmetry": 0.03, "isotope": "73Ge", "quadrupole_coupling_size_MHz": 85.5, "highest_NQR_line_MHz": 14.3}}}, "structure": {"cell": {"a": 8.861, "b": 8.932, "c": 8.819}, "sites": [["Hf", "4a", 0, 0, 0], ["Mn", "8c", 0, 0.1716, 0.451], ["Mn", "8d", 0.1702, 0, 0.5962], ["Ge", "8b", 0.25, 0.25, 0.0144], ["Ge", "8c", 0, 0.1846, 0.7281], ["Ge", "8d", 0.1688, 0, 0.3051]], "relaxed_in": "r²SCAN", "starting_structure": "a guess, made by putting other elements into a known structure and scaling its cell"}, "ground_state": {"method": "r²SCAN", "program": "dft", "energy_above_hull_meV_per_atom": 260, "magnetic_order": "antiferromagnetic"}, "notes_on_the_results": {"notes": ["By Löwdin's projections, Mn1's d orbitals hold 6.01 electrons, and dxy + dx²−y² − (dxz + dyz)/2 − dz² is −0.05, with z along the axis of Vzz; Mn2's d orbitals hold 5.97 electrons, and dxy + dx²−y² − (dxz + dyz)/2 − dz² is +0.07, with z along the axis of Vzz. These counts move charge from anions to cations, so they compare only between sites with like neighbours, and to about 0.03 electron. A positive imbalance makes Vzz more positive, but uneven p orbitals, which aren't counted, often outweigh it.", "At Hf, Ge1, Ge2 and Ge3, a coarser mesh of k-points may change the gradient by up to a quarter, or by 0.04 × 10²¹ V/m² where it is small.", "Where the asymmetry is near 1, Vzz's sign and axis say little.", "The remaining notes are on the crystal's structure and ground state.", "The crystal's relaxation began in space group I-42m with 11 atoms in the primitive cell, and didn't keep that symmetry."]}, "run_times": {"this_property": ["r²SCAN single point with electric field gradients, 2 runs (22 atoms, spin-polarised): 2.5 min (256 k-points) and 5.0 min (500 k-points) on 16 vCPUs (Intel Xeon).", "r²SCAN single point (22 atoms, 256 k-points, spin-polarised): 3.0 min on 16 vCPUs (Intel Xeon).", "Together these used 2.8 vCPU-hours."]}}